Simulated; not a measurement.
{"formula": "Y2PdCu3Al4", "space_group": "P-4m2", "property": "relaxed structure and formation energy", "method": {"name": "r²SCAN", "program": "dft", "known_error": "On alloys and other crystals with few anions or none in our tests, it missed measured formation enthalpies by 0.05 eV per atom and volumes by 1.5% on average. Its competing phases and elements may have used any of our builds. Put on one zero, their energies agreed within 0.13 meV per atom in nine of ten, but about one magnetic run in fifty ended in another state."}, "notes": ["A learned potential took the relaxation's first steps, and DFT finished it. No distortion of lower symmetry was looked for, except any that an order of spins or orbitals brings, so the crystal may be unstable against one.", "The hull is built from a list of measured and predicted phases of these elements, in the same method. Most of those were relaxed by a learned potential and then loosely by DFT, which in a few left the potential's cell as it was.", "In our tests the cohesive energies of 22 transition metals missed by 0.4 eV per atom on average, and a compound carries its elements' errors in proportion.", "The states at the Fermi level are averaged over about 0.1 eV.", "A label such as Cu1 counts that element's sites, in the structure's order.", "The formation energy is relative to hcp Y (ferromagnetic in r²SCAN, unlike the real metal; the moments lower that metal by about 40 meV per Y atom), fcc Pd (ferromagnetic in r²SCAN, unlike the real metal; the moments lower that metal by about 10 meV per Pd atom), fcc Cu and fcc Al.", "Our list of phases has no other structure of this formula, so none was compared."], "values": {"formation_energy_eV_per_atom": -0.559, "energy_above_hull_meV_per_atom": 47, "cohesive_energy_eV_per_atom": 4.4, "band_gap_eV": 0.0, "states_at_fermi_level_per_eV_per_atom": 0.47, "unenhanced_sommerfeld_coefficient_mJ_per_K2_per_mol_of_atoms": 1.11, "density_g_per_cm3": 5.57, "volume_Å3_per_atom": 17.37, "magnetic_order": "none", "dimensions_of_bonding": 3, "is_polar": false, "nearest_neighbours_Å": {"Cu–Al": 2.4, "Pd–Al": 2.47, "Y–Cu": 3.14}, "neighbours": {"Y": "6 Cu (4 at 3.14 and 2 at 3.31 Å), 8 Al (4 at 3.17 and 4 at 3.26 Å) and 2 Pd at 3.31 Å", "Pd": "4 Al at 2.47 Å, 4 Cu at 2.91 Å and 4 Y at 3.31 Å [distorted cuboctahedron]", "Cu1": "4 Al at 2.47 Å, 4 Pd at 2.91 Å and 4 Y at 3.31 Å [distorted cuboctahedron]", "Cu2": "5 Al (1 at 2.40 and 4 at 2.47 Å) and 4 Y at 3.14 Å", "Al1 and Al2": "4 Cu at 2.47 Å, 4 Al at 2.91 Å and 4 Y at 3.26 Å [distorted cuboctahedron]", "Al3": "3 Cu (1 at 2.40 and 2 at 2.47 Å), 2 Pd at 2.47 Å and 4 Y at 3.17 Å"}, "shortest_distances_of_other_pairs_Å": {"Cu–Cu": 3.99}, "lowest_mixture_of_other_formulas": [{"formula": "Y2Cu5Al5", "space_group": "Pmmm", "share_of_atoms": 0.6, "formation_energy_eV_per_atom": -0.481, "structure_is_from": "Alexandria"}, {"formula": "YPdAl", "space_group": "Pnma", "share_of_atoms": 0.2, "formation_energy_eV_per_atom": -0.916, "structure_is_from": "the Materials Project"}, {"formula": "YCu3Al2", "space_group": "Cmmm", "share_of_atoms": 0.1, "formation_energy_eV_per_atom": -0.445, "structure_is_by_analogy": true}, {"formula": "YPd2Al3", "space_group": "P6/mmm", "share_of_atoms": 0.1, "formation_energy_eV_per_atom": -0.902, "structure_is_by_analogy": true}], "energy_above_that_mixture_meV_per_atom": 47}, "structure": {"cell": {"a": 4.119, "c": 10.236}, "sites": [["Y", "2g", 0, 0.5, 0.2535], ["Pd", "1a", 0, 0, 0], ["Cu", "1b", 0.5, 0.5, 0], ["Cu", "2g", 0, 0.5, 0.6332], ["Al", "1c", 0.5, 0.5, 0.5], ["Al", "1d", 0, 0, 0.5], ["Al", "2g", 0, 0.5, 0.8676]], "relaxed_in": "r²SCAN", "before_relaxation": {"source": "a calculated one from the Alexandria database", "space_group": "P-4m2", "cell": {"a": 4.145, "c": 10.322}, "sites": [["Y", "2g", 0, 0.5, 0.2526], ["Pd", "1a", 0, 0, 0], ["Cu", "1b", 0.5, 0.5, 0], ["Cu", "2g", 0, 0.5, 0.6342], ["Al", "1c", 0.5, 0.5, 0.5], ["Al", "1d", 0, 0, 0.5], ["Al", "2g", 0, 0.5, 0.8678]]}}, "notes_on_the_results": {"notes": ["No lower state came from starting with parallel or opposed spins."]}, "run_times": {"relaxation_and_ground_state": ["The learned potential PET-MAD, first guess at the structure, which DFT may not use (10 atoms): 16 s on 4 vCPUs (AMD EPYC).", "r²SCAN single point, 10 runs: from 11 s (10 atoms, 196 k-points, light settings) to 53 s (20 atoms, 98 k-points, spin-polarised, light settings) on 4 vCPUs (AMD EPYC), summing to 4.4 min.", "r²SCAN single point, 2 runs (20 atoms, 108 k-points, spin-polarised, light settings): 19 to 30 s each on 16 vCPUs (AMD EPYC).", "r²SCAN relaxation, 2 runs (10 atoms): 9 s (256 k-points, 7 steps) and 14 s (486 k-points, 5 steps) on 16 vCPUs (AMD EPYC).", "r²SCAN single point with band energies (10 atoms, 256 k-points, bands at 126 k-points): 13 s on 16 vCPUs (AMD EPYC).", "Together these used 41 vCPU-minutes."]}}